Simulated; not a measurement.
{"material": "amorphous SiO₂/largely crystalline HfO₂ with an oxide layer of Na", "family": "dipole layers between amorphous silica and largely crystalline hafnia", "design": {"dopant": "Na", "codopant": null, "share": 50}, "added_cations_1e14_per_cm2": {"Na": 7.26}, "method": "Learned potentials made this structure. NEP89 quenched the two films, and PET-MAD relaxed them, and then, with every mass set to 25 u, melted the middle of the stack at 5000 K, held it at 3200 K for 4.5 ps, cooled it to 1400 K in 9 ps and then to 100 K, and relaxed it. r²SCAN at 500 eV (PAW, Γ point, dipole correction) then relaxed it for up to 12 steps, towards 0.12 eV/Å. Atoms tagged 0 stayed where the potentials put them, and those tagged 2 moved as one body. The undoped stacks' and crystalline oxides' values were calculated beforehand in the DFT code, with the same PAW files. A threshold shift is the vacuum step of a blank, which is the same stack with a layer of HfO₂, less this stack's.", "check_against_measurements": "This method missed its check: for six elements, differences between mean shifts were 0.32 V off, where 0.25 was allowed and predicting no change gives 0.44. That supports a large change's direction, and not its size. The other quantities are unchecked. No measured shift was compared for Na.", "limits": "There is no silicon channel, gate metal or fixed charge, and the layer was put at the interface by hand. The potentials have no explicit long-range electrostatics. PET-MAD's energies favour large dipoles more than r²SCAN's do, so it probably exaggerates differences between layers. The slab's free faces can set its gap. The melt's height is fixed by an assumed volume for each oxide, which the added thickness mostly repeats.", "note": "This is one small glass. Its step scatters from glass to glass by 0.6 to 1.2 V, depending on the layer, so only the mean of many is a prediction. A state's shares are as the DFT code divides it among the atoms, and another division would give other shares.", "zero_of_the_shifts": "The blank only adds HfO₂ to HfO₂, which should shift nothing, yet its vacuum step lies 0.26 ± 0.05 V from that of the stack with no layer, for an unknown cause. So the zero of these shifts is unsure by about that much, and those from the blank were mostly more negative than the measured ones.", "threshold_shift_of_all_cells_V": {"mean": -1.595, "standard_error": 0.097, "cells": 127, "mean_from_the_stack_with_no_layer": -1.33}, "r2SCAN": {"vacuum_step_hafnia_less_silica_eV": -0.848, "slab_gap_eV": 4.154, "highest_filled_state_shares": {"O": 0.92, "Si": 0.0, "Hf": 0.05, "Na": 0.02}, "lowest_empty_state_shares": {"O": 0.6, "Si": 0.24, "Hf": 0.03, "Na": 0.13}, "threshold_shift_V": -0.77, "largest_force_left_eV_per_angstrom": 0.053, "dopants": {"Na": {"effective_coordination_number": 3.85, "oxygen_bond_angstrom": 2.321, "share_of_its_oxygens_on_Si": 0.4, "share_of_its_oxygens_on_Hf": 0.7}}, "Si_O_Si_bridges": 47, "oxygens_on_one_Si": 3, "O_O_bonds": 0}, "structure_from_the_learned_potentials": {"cell_angstrom": [10.5, 10.5, 28.0], "elements": "O O O O Si O Si O O O O O Si O O Si Si Si O Si Si O O O Si O Si O O Si O O O Si O O O O O Si Si O O Si O O O O O Si Si O O O O O O Si Si O Si O O O Si Si O O Si O O Si O O Hf Hf O O O O O O O O O Hf Hf O Hf O Hf Hf Hf Hf O O Hf O Hf O O O O O O O O Hf Hf O Hf Hf Hf O O O Hf O O O O O O Hf O Hf O O O O O O Hf Hf O O O Hf O O O O Hf Hf Na Na Na Na O Na O Na Na O Na O", "tags": "101100001101111010111001000011101101111100010001011101000000111001010010112112121122211212111222212212111212222211222221211211111212212111122212111111111111", "positions_angstrom": [[3.416, 8.036, 10.16], [8.443, 6.073, 7.725], [5.1, 5.104, 13.305], [4.958, 9.867, 11.626], [9.724, 2.888, 8.206], [2.887, 0.908, 7.91], [4.263, 3.494, 6.878], [10.034, 6.24, 5.715], [0.957, 9.263, 9.889], [0.325, 0.693, 11.711], [4.219, 4.968, 6.211], [9.094, 6.399, 10.462], [3.182, 1.896, 9.188], [4.65, 5.862, 10.65], [0.88, 6.375, 11.699], [7.697, 0.242, 5.736], [0.188, 2.167, 10.836], [8.454, 5.959, 6.091], [6.662, 1.775, 11.09], [1.603, 5.005, 11.254], [4.184, 5.87, 12.215], [3.634, 6.554, 8.073], [2.22, 6.694, 5.909], [9.128, 2.542, 11.743], [1.938, 1.7, 6.824], [7.77, 4.581, 5.501], [6.352, 8.117, 5.995], [4.83, 7.526, 5.851], [7.738, 4.144, 9.852], [5.709, 0.493, 10.57], [7.252, 4.174, 12.352], [3.028, 2.708, 6.122], [8.908, 8.848, 8.973], [8.765, 5.333, 9.222], [8.655, 2.882, 7.019], [9.69, 1.907, 9.508], [3.983, 7.468, 12.605], [2.842, 4.942, 12.33], [1.85, 2.028, 10.113], [7.708, 3.103, 11.179], [7.491, 9.409, 8.379], [9.236, 10.458, 5.292], [0.541, 7.594, 7.81], [0.817, 9.665, 11.437], [6.641, 9.567, 5.263], [3.904, 3.24, 8.471], [10.012, 4.357, 8.841], [6.609, 10.029, 9.626], [6.643, 8.289, 7.578], [3.492, 6.478, 9.636], [6.735, 5.3, 13.413], [2.328, 9.486, 12.092], [7.672, 0.173, 7.37], [10.149, 8.619, 11.967], [0.144, 10.117, 7.577], [0.609, 8.67, 5.408], [5.844, 3.1, 6.707], [0.024, 8.908, 8.658], [0.727, 7.261, 6.209], [7.322, 1.73, 5.184], [9.895, 6.969, 11.832], [0.696, 3.696, 11.443], [2.243, 5.446, 9.836], [1.306, 0.767, 5.652], [0.179, 10.134, 5.947], [3.73, 8.758, 11.581], [0.671, 2.4, 7.625], [9.404, 6.473, 13.279], [3.73, 6.478, 6.476], [7.495, 7.1, 5.449], [4.397, 1.196, 9.99], [7.357, 3.101, 6.09], [7.398, 5.544, 18.717], [2.036, 8.627, 18.444], [7.415, 7.154, 22.388], [0.931, 3.803, 18.604], [7.406, 7.389, 16.628], [8.563, 1.904, 22.816], [5.187, 3.779, 17.062], [8.889, 3.655, 21.003], [7.817, 3.012, 17.694], [10.092, 8.948, 19.126], [3.312, 5.4, 22.814], [0.915, 3.651, 20.81], [0.876, 8.903, 22.769], [0.97, 0.011, 18.655], [9.264, 1.888, 16.884], [8.564, 8.902, 22.816], [6.38, 3.846, 18.722], [6.163, 3.656, 20.804], [3.682, 9.082, 17.359], [4.047, 1.924, 17.174], [0.64, 7.132, 18.653], [7.415, 3.654, 22.39], [3.318, 8.907, 22.813], [6.122, 8.905, 22.758], [4.754, 8.906, 21.283], [6.782, 6.95, 13.331], [10.006, 8.904, 21.294], [3.318, 1.904, 22.812], [8.731, 9.058, 15.078], [3.634, 3.654, 20.995], [7.898, 0.365, 17.484], [1.998, 5.714, 18.298], [10.154, 7.343, 16.907], [3.639, 7.154, 21.003], [3.931, 1.966, 15.278], [4.754, 1.906, 21.283], [7.418, 0.153, 22.39], [0.874, 1.905, 22.771], [10.006, 1.905, 21.295], [2.168, 3.652, 22.393], [6.334, 0.014, 18.695], [10.479, 3.548, 16.927], [8.887, 7.157, 20.998], [6.118, 5.405, 22.76], [2.168, 7.154, 22.394], [6.165, 7.152, 20.802], [0.917, 7.157, 20.809], [4.899, 5.404, 19.185], [3.638, 0.157, 20.996], [2.75, 3.334, 17.894], [5.138, 0.059, 17.084], [2.172, 0.154, 22.395], [2.69, 0.519, 17.815], [6.263, 7.138, 18.579], [8.78, 2.023, 15.052], [0.052, 1.882, 19.07], [5.32, 1.887, 19.065], [0.87, 5.408, 22.762], [4.662, 7.172, 17.265], [8.56, 5.407, 22.813], [4.752, 5.404, 21.285], [3.698, 5.257, 17.338], [6.122, 1.907, 22.757], [4.972, 8.953, 19.171], [10.176, 5.373, 19.198], [8.154, 7.235, 14.778], [7.48, 8.766, 18.764], [8.891, 0.154, 21.004], [0.916, 0.153, 20.814], [6.166, 0.153, 20.803], [8.842, 9.018, 17.208], [10.002, 5.407, 21.289], [6.661, 2.917, 15.483], [3.232, 0.137, 14.282], [9.031, 0.342, 13.638], [8.866, 5.194, 17.173], [10.38, 0.034, 16.991], [9.354, 3.791, 13.765], [7.5, 5.04, 14.809], [1.533, 7.235, 15.346], [3.244, 3.798, 14.323], [3.108, 5.588, 15.559], [4.605, 7.24, 14.912], [3.134, 8.854, 15.548]]}, "structure_after_r2SCAN": {"cell_angstrom": [10.5, 10.5, 28.0], "elements": "O O O O Si O Si O O O O O Si O O Si Si Si O Si Si O O O Si O Si O O Si O O O Si O O O O O Si Si O O Si O O O O O Si Si O O O O O O Si Si O Si O O O Si Si O O Si O O Si O O Hf Hf O O O O O O O O O Hf Hf O Hf O Hf Hf Hf Hf O O Hf O Hf O O O O O O O O Hf Hf O Hf Hf Hf O O O Hf O O O O O O Hf O Hf O O O O O O Hf Hf O O O Hf O O O O Hf Hf Na Na Na Na O Na O Na Na O Na O", "tags": "101100001101111010111001000011101101111100010001011101000000111001010010112112121122211212111222212212111212222211222221211211111212212111122212111111111111", "positions_angstrom": [[3.399, 8.033, 10.128], [8.443, 6.073, 7.725], [5.035, 5.05, 13.266], [4.932, 9.832, 11.592], [9.724, 2.888, 8.206], [2.887, 0.908, 7.91], [4.263, 3.494, 6.878], [10.034, 6.24, 5.715], [0.959, 9.261, 9.876], [0.34, 0.686, 11.694], [4.219, 4.968, 6.211], [9.055, 6.371, 10.475], [3.184, 1.893, 9.192], [4.63, 5.839, 10.597], [0.846, 6.375, 11.668], [7.697, 0.242, 5.736], [0.178, 2.157, 10.828], [8.454, 5.959, 6.091], [6.679, 1.699, 11.07], [1.555, 5.01, 11.189], [4.165, 5.84, 12.161], [3.634, 6.554, 8.073], [2.22, 6.694, 5.909], [9.127, 2.512, 11.721], [1.938, 1.7, 6.824], [7.77, 4.581, 5.501], [6.352, 8.117, 5.995], [4.83, 7.526, 5.851], [7.735, 4.098, 9.825], [5.694, 0.452, 10.56], [7.164, 4.051, 12.312], [3.028, 2.708, 6.122], [8.908, 8.848, 8.967], [8.748, 5.314, 9.226], [8.655, 2.882, 7.019], [9.692, 1.89, 9.489], [3.972, 7.436, 12.557], [2.82, 4.928, 12.212], [1.859, 2.021, 10.113], [7.7, 3.04, 11.15], [7.491, 9.409, 8.379], [9.236, 10.458, 5.292], [0.541, 7.594, 7.81], [0.79, 9.649, 11.422], [6.641, 9.567, 5.263], [3.904, 3.24, 8.471], [10.012, 4.357, 8.841], [6.594, 9.988, 9.617], [6.643, 8.289, 7.578], [3.459, 6.473, 9.621], [6.677, 5.228, 13.312], [2.3, 9.44, 12.059], [7.672, 0.173, 7.37], [10.113, 8.616, 11.936], [0.144, 10.117, 7.577], [0.609, 8.67, 5.408], [5.844, 3.1, 6.707], [0.024, 8.908, 8.658], [0.727, 7.261, 6.209], [7.322, 1.73, 5.184], [9.86, 6.958, 11.842], [0.672, 3.692, 11.39], [2.183, 5.469, 9.772], [1.306, 0.767, 5.652], [0.179, 10.134, 5.947], [3.71, 8.729, 11.556], [0.671, 2.4, 7.625], [9.452, 6.507, 13.327], [3.73, 6.478, 6.476], [7.495, 7.1, 5.449], [4.406, 1.19, 9.975], [7.357, 3.101, 6.09], [6.765, 5.478, 18.4], [1.374, 8.538, 18.115], [6.78, 7.075, 22.066], [0.33, 3.723, 18.274], [6.778, 7.437, 16.366], [7.927, 1.826, 22.494], [4.6, 3.692, 16.728], [8.254, 3.577, 20.681], [7.222, 2.932, 17.446], [9.447, 8.846, 18.785], [2.677, 5.322, 22.492], [0.28, 3.573, 20.488], [0.24, 8.825, 22.447], [0.367, -0.078, 18.354], [8.66, 1.801, 16.634], [7.929, 8.824, 22.494], [5.752, 3.775, 18.411], [5.528, 3.578, 20.482], [3.04, 8.99, 17.054], [3.441, 1.84, 16.873], [-0.014, 7.03, 18.283], [6.78, 3.575, 22.068], [2.683, 8.829, 22.491], [5.487, 8.827, 22.436], [4.119, 8.828, 20.961], [6.839, 6.818, 13.072], [9.371, 8.826, 20.972], [2.682, 1.826, 22.49], [8.216, 9.068, 14.878], [2.999, 3.575, 20.673], [7.246, 0.316, 17.225], [1.329, 5.646, 17.836], [9.465, 7.186, 16.506], [3.003, 7.076, 20.681], [3.392, 1.863, 14.984], [4.119, 1.827, 20.961], [6.782, 0.074, 22.068], [0.238, 1.827, 22.449], [9.37, 1.826, 20.973], [1.532, 3.574, 22.071], [5.659, -0.056, 18.402], [9.907, 3.45, 16.575], [8.252, 7.079, 20.676], [5.482, 5.326, 22.438], [1.532, 7.075, 22.072], [5.529, 7.074, 20.48], [0.281, 7.078, 20.487], [4.265, 5.314, 18.863], [3.002, 0.078, 20.674], [2.152, 3.265, 17.585], [4.502, -0.036, 16.77], [1.537, 0.075, 22.073], [2.057, 0.44, 17.486], [5.654, 7.08, 18.275], [8.196, 1.898, 14.809], [-0.562, 1.812, 18.745], [4.674, 1.816, 18.748], [0.235, 5.33, 22.44], [4.029, 7.099, 17.013], [7.925, 5.328, 22.491], [4.116, 5.325, 20.963], [3.104, 5.175, 17.009], [5.486, 1.828, 22.435], [4.311, 8.89, 18.862], [9.561, 5.284, 18.868], [8.014, 7.174, 14.744], [6.828, 8.73, 18.554], [8.255, 0.075, 20.682], [0.281, 0.074, 20.492], [5.53, 0.075, 20.482], [8.174, 9.025, 17.009], [9.366, 5.329, 20.967], [6.113, 2.829, 15.14], [2.711, 0.045, 14.071], [8.656, 0.264, 13.41], [8.242, 5.002, 16.907], [9.754, -0.031, 16.724], [9.239, 3.672, 13.932], [7.35, 4.98, 14.75], [1.054, 7.04, 14.802], [2.988, 3.71, 14.028], [2.666, 5.501, 15.196], [4.322, 7.22, 14.81], [2.549, 8.718, 15.244]]}, "run_times": ["melt and quench of 2 cells with the learned potential PET-MAD, 64 runs (156 atoms): 2,113 to 5,849 s each on 4 vCPUs (AMD EPYC, Intel Xeon).", "r²SCAN relaxation, 127 runs (156 atoms): 108 to 734 s each on 16 vCPUs (AMD EPYC, Intel Xeon).", "HSE06 single point, 4 runs (156 atoms): 373 to 751 s each on 16 vCPUs (AMD EPYC, Intel Xeon)."]}